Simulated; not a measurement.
{"formula": "ZnGeO3", "space_group": "Amm2", "property": "large polarons", "method": {"name": "r²SCAN, by Fröhlich's model and Feynman's solution of it, from the band masses, the Born charges and the vibrations at Γ", "program": "our DFT code", "known_error": "In our tests on six simple semiconductors and halides, the electrons' coupling lay within 20% of the value that follows from measurements in five (listed by Devreese, arXiv:cond-mat/0004497) and was half of it in CuCl (whose measured phonon we took from memory), and holes, edges of d or f bands and compounds of Pb, Bi or Po weren't tested."}, "notes": ["Masses are in electron masses, at the polar phonons' energy from each band edge, and α is the Fröhlich coupling. The model leaves out short-range forces, which can trap a carrier whatever its α.", "The remaining notes are on the crystal's structure and ground state.", "The gap of an oxide of Zn, Cd, In or tetravalent Sn in r²SCAN is often half the real one."], "caution": "Some of these results are doubtful; see the notes after them.", "values": {"electron_frohlich_coupling": 1.47, "electron_polaron_binding_meV": 96, "electron_polaron_mass_m_e": 0.44, "hole_frohlich_coupling": 4.37, "hole_polaron_binding_meV": 283, "hole_polaron_mass_m_e": null, "mean_longitudinal_polar_phonon_meV": 64}, "structure": {"cell": {"a": 3.005, "b": 5.567, "c": 8.483}, "sites": [["Zn", "2a", 0, 0, 0], ["Ge", "2b", 0.5, 0, 0.3674], ["O", "2a", 0, 0, 0.2485], ["O", "4e", 0.5, 0.2358, 0.9731]], "relaxed_in": "r²SCAN", "starting_structure": "a calculated one from the Alexandria database"}, "ground_state": {"method": "r²SCAN", "program": "our DFT code", "energy_above_hull_meV_per_atom": 87, "magnetic_order": "none"}, "repeats": [{"of": "large polarons", "report": ["Where the record gives no value, any figure that this repeat has for it isn't a value either.", "Large polarons: repeated with the electronic permittivity and Born charges from finite fields in VASP with r²SCAN, and the bands from VASP, at its own edges.", "ε∞ is 3.09 and ε₀ is 6.51, and 1/ε∞ − 1/ε₀, as a mean over directions, is 0.171. The longitudinal polar modes that screen most lie between 27 and 110 meV. One mean stands for them only roughly.", "Electrons, at Γ: the conductivity mass is 0.33, and α uses ⟨√m⟩² = 0.33. With a mean phonon of 60 meV, α is 1.57 and the length √(ħ/2mω) is 13.8 Å. The polaron is bound by 96.0 meV, and its mass is 0.44.", "Holes, at Γ: the conductivity mass is 1.6, and α uses ⟨√m⟩² = 2.7. With a mean phonon of 58 meV, α is 4.62 and the length √(ħ/2mω) is 5.0 Å. The polaron is bound by 285 meV, and its mass is 18. With the band's anisotropy, the coupling is taken to add to the mass as α = 6.73 would in a round band. By direction and band, the masses run from about 0.70 to 73 or more, so one mass stands for them only roughly. The polaron's mass counts as no value, since at so strong a coupling it rises steeply with any error in α, and the carrier may trap itself."]}], "notes_on_the_results": {"notes": ["ε∞ is 3.11 and ε₀ is 6.49, and 1/ε∞ − 1/ε₀, as a mean over directions, is 0.168. The longitudinal polar modes that screen most lie between 34 and 108 meV. One mean stands for them only roughly.", "Electrons, at Γ: the conductivity mass is 0.33, and α uses ⟨√m⟩² = 0.34. Summed over the polar modes, α is 1.47, and with a mean phonon of 64 meV the length √(ħ/2mω) is 13.3 Å. The polaron is bound by 95.8 meV, and its mass is 0.44.", "Holes, at Γ: the conductivity mass is 1.6, and α uses ⟨√m⟩² = 2.7. Summed over the polar modes, α is 4.37, and with a mean phonon of 61 meV the length √(ħ/2mω) is 4.8 Å. The polaron is bound by 283 meV, and its mass is 14. With the band's anisotropy, the coupling is taken to add to the polaron's mass as α = 6.40 would in a round band. By direction and band, the masses run from about 0.70 to 72 or more, so one mass stands for them only roughly. The polaron's mass counts as no value, since at so strong a coupling it rises steeply with any error in α, and the carrier may trap itself.", "The remaining notes are on the crystal's structure and ground state.", "Another structure of this formula, one from the Materials Project in space group R-3, lies 71 meV per atom below the crystal."]}, "run_times": {"this_property": ["Our DFT code, r²SCAN DFPT Γ-point phonons, permittivity and Born charges with their ground state (5 atoms, 224 k-points, further k-points of its own for the field's response): 16 s on 16 vCPUs (AMD EPYC).", "Our DFT code, r²SCAN single point with band energies, 3 runs (5 atoms, 120 k-points): from 4 s (bands at 10 k-points) to 6 s (bands at 56 k-points) on 4 vCPUs (AMD EPYC), summing to 14 s.", "Together these used 5.2 vCPU-minutes."]}}